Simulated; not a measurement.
{"property": "migration barrier, by several methods", "host": "GeO2", "host_structure": "α-quartz", "defect": "interstitial Li", "charge": 1, "unpaired_electrons": 0, "definition": "The highest point of the lowest path that was found on which the guest can travel without end in at least one direction, counted from the defect's lowest form (a form is a relaxed local minimum), at a fixed charge and spin. As for diffusion in equilibrium, the path needn't pass through that form, though a guest that starts there has to get out of it first. The guest may take a host atom's site while that atom stays beside it (within 3.3 Å for the lowest form, unless the path has a lower one, and about 4.7 Å on the way, or 0.3 Å more in the larger cell). It leaves out the energy to form the defect, and any trapping at others. That path is r²SCAN's, for travel along [0 0 1]. Only this charge was tried. It needn't be the stable one at a given Fermi level.", "in_every_method": "The structures are r²SCAN's, in fixed supercells on the host's r²SCAN lattice, and the other methods' values are at those. A method shares the doubts of those that it builds on. There is no zero-point, thermal or spin–orbit term, and the two functionals have no added dispersion term. The values are for supercells with no spin polarisation, and a state with opposite moments on two parts of the defect can be lower. A charged cell has a uniform background, and no correction, which would nearly cancel in a barrier.", "check_against_measurements": "The only measured barriers of interstitials in oxides were of H, Li and He in TiO₂, SnO₂ and In₂O₃. The methods agreed far better with each other than with those. The search can miss a lower form or path, which no later method would mend, and a measured barrier can include trapping or be along a harder direction.", "methods": [{"method": "r²SCAN", "program": "dft", "how": "Plane-wave PAW DFT, on the host's r²SCAN lattice, with the supercell fixed and all atoms free. Forms were relaxed from many starts and joined by climbing-image elastic bands, in r²SCAN at 420 eV, in 72 sites with one mean-value k-point. The search then went on from its low forms and hops in 243 sites with the Γ point. In all it took 85 relaxations and 38 bands in r²SCAN. r²SCAN's barrier is from single points on the deciding structures, at 520 eV with one mean-value k-point. Those runs were made earlier, and aren't among the times below.", "known_error": "It missed 5 measured barriers in oxides by 0.42 eV on average (at worst 1.16 too low).", "barrier_eV": 0.18}, {"method": "HSE06", "program": "dft", "how": "r²SCAN's value, plus the change from r²SCAN to HSE06 in self-consistent single points, in 72 sites at 520 eV with one mean-value k-point.", "known_error": "It missed 5 measured barriers in oxides by 0.44 eV on average (at worst 1.17 too low).", "barrier_eV": 0.19}, {"method": "RPA+ on r²SCAN's orbitals", "program": "dft", "how": "r²SCAN's value, plus the change from r²SCAN to exact exchange with random-phase correlation and a local short-range correction, evaluated once on r²SCAN's orbitals. That is for the whole cell of 72 sites at 500 eV, without the cores' correlation, at the one k-point (½, ½, 0).", "known_error": "It missed 5 measured barriers in oxides by 0.47 eV on average (at worst 1.16 too low). Another k-point moved its change by up to 0.24 eV in a test with a small gap, and by 0.03 or less in four others.", "barrier_eV": 0.19, "each_run_with_its_scf": ["13.8 minutes on 32 vCPUs, with 20 GiB", "15.3 minutes on 32 vCPUs, with 20 GiB"]}, {"method": "RPA+ on HSE06's orbitals", "program": "dft", "how": "HSE06's value, plus the change from HSE06 to exact exchange with random-phase correlation and a local short-range correction, evaluated once on HSE06's orbitals. That is for the whole cell of 72 sites at 500 eV, without the cores' correlation, at the one k-point (½, ½, 0).", "known_error": "It missed 5 measured barriers in oxides by 0.47 eV on average (at worst 1.16 too low). Other k-points moved its change by up to 0.05 eV in five hops in Si and Ge.", "barrier_eV": 0.19, "each_run_with_its_scf": ["16.6 minutes on 32 vCPUs, with 24 GiB", "15.6 minutes on 32 vCPUs, with 24 GiB"]}, {"method": "CCSD(T) embedded in RPA+", "program": "dft", "how": "The value in RPA+ on HSE06's orbitals, plus the change when coupled cluster with singles, doubles and perturbative triples replaces it for 62 electrons on and around 1 Li, 5 O and 2 Ge, in the same cell and at the same k-point. It keeps about 8 to 11 virtual natural orbitals for each occupied one, with an MP2 correction for more. The rest of the crystal stays in RPA+.", "known_error": "It missed 5 measured barriers in oxides by 0.46 eV on average (at worst 1.13 too low). A larger region or more virtual orbitals moved it by up to 0.03 eV in five simple closed-shell hops.", "barrier_eV": 0.19, "each_run_with_its_scf_and_rpa": ["46.0 minutes on 32 vCPUs, with 36 GiB", "51.5 minutes on 32 vCPUs, with 36 GiB"]}], "warnings_in_those_runs": {"correlation_precision": "With these settings, the correlated method runs partly below double precision."}, "structures": {"about": "r²SCAN's places in the smaller cell, in Å, of the atoms near the change, at the minimum and then at the saddle, where like atoms are paired by nearness. The saddle needn't lie beside the minimum, so the arrows needn't show a single hop, and an atom's periodic image may be nearer to the guest than the place that is shown. A star marks CCSD(T)'s region.", "unit_cell_ang": [[4.986, 0.0, 0.0], [-2.493, 4.318, 0.0], [0.0, 0.0, 5.677]], "supercell_ang": [[9.973, 0.0, 0.0], [-4.986, 8.637, 0.0], [0.0, 0.0, 11.354]], "atoms": ["Li* 0.00 0.00 0.00 → 0.28 -0.18 -0.94", "O* -1.48 -0.46 -1.24 → -1.56 -0.53 -1.30", "O* 1.44 1.20 -0.54 → 1.50 1.24 -0.58", "O* 1.44 -1.20 0.55 → 1.46 -1.18 0.47", "O* -1.47 0.45 1.25 → -1.49 0.38 1.32", "O* 0.69 -1.72 -2.37 → 0.55 -1.70 -2.35", "Ge* -0.98 -2.01 -1.93 → -1.12 -2.12 -1.95", "Ge* 2.62 0.00 0.01 → 2.65 0.06 0.08", "Ge -2.66 0.00 0.01 → -2.62 -0.03 0.04", "O 0.69 1.67 -3.25 → 0.68 1.63 -3.20", "Ge -0.97 2.00 1.94 → -0.91 1.93 1.91", "O 0.69 1.71 2.39 → 0.75 1.70 2.39", "Ge 1.55 2.35 -1.89 → 1.59 2.41 -1.92", "O -1.12 3.04 0.54 → -1.07 2.96 0.51", "O -1.13 -3.04 -0.53 → -1.22 -3.15 -0.56"]}, "run_times": ["r²SCAN single point, in the DFT code, 2 runs (73 atoms): 8 to 12 s each on 16 vCPUs (AMD EPYC).", "HSE06 single point, in the DFT code, 2 runs (73 atoms): 38 to 43 s each on 16 vCPUs (AMD EPYC).", "RPA+ single point on r²SCAN's orbitals, in the DFT code, 2 runs (73 atoms): 826 to 920 s each on 32 vCPUs (AMD EPYC).", "RPA+ single point on HSE06's orbitals, in the DFT code, 2 runs (73 atoms): 937 to 999 s each on 32 vCPUs (AMD EPYC).", "CCSD(T) within RPA+ single point on HSE06's orbitals, in the DFT code, 2 runs (73 atoms): 2,760 to 3,093 s each on 32 vCPUs (AMD EPYC)."]}